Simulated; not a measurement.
{"material": "amorphous Zn₇₄Ga₂₆ oxide", "nominal_atomic_percent": {"Ga": 12.21, "O": 53.05, "Zn": 34.74}, "how_its_cells_were_made": "The learned potential PET-MAD-S 1.6 cooled 6 melts of about 98 atoms (starting temperature 2700 to 3100 K) at 60 to 69 K/ps, with its pressure corrected to DFT's, to 45% of their starting temperature, and then to 300 K in a few ps. VASP, in r²SCAN+rVV10 without spin, then relaxed each glass's atoms and volume at 0 K. Springs kept the hot anions from pairing. So fast a quench leaves more disorder than a real glass has, and the composition may really crystallise or unmix.", "cell": "Number 6 of 6. One cell's values scatter about the glass's.", "atoms_in_the_cell": {"Ga": 12, "O": 52, "Zn": 34}, "structure": {"method": "A learned potential's quench, last relaxed in r²SCAN+rVV10 by our DFT code.", "cubic_cell_side_angstrom": 10.666, "positions_angstrom": {"Ga": [[2.5, 9.65, 3.44], [0.37, 4.87, 4.7], [4.29, 2.91, 1.42], [10.12, 10.61, 3.2], [2.11, 6.67, 2.52], [9.37, 2.96, 2.33], [5.28, 10.27, 1.72], [3.84, 7.2, 8.31], [2.51, 2.38, 9.3], [5.23, 1.53, 9.8], [5.73, 7.63, 0.21], [5.28, 7.01, 3.59]], "O": [[5.76, 8.59, 4.49], [6.9, 4.85, 7.44], [0.74, 1.91, 8.99], [8.26, 2.04, 1.12], [3.78, 9.01, 8.13], [4.31, 6.56, 6.62], [1.24, 0.29, 3.24], [1.79, 1.85, 5.82], [10.4, 3.81, 0.93], [6.42, 0.64, 8.8], [2.07, 6.72, 8.48], [1.98, 8.44, 2.16], [4.25, 0.43, 6.42], [9.74, 9.7, 1.65], [5.01, 6.56, 9.57], [9.01, 10.47, 9.54], [7.5, 5.2, 10.6], [3.01, 3.06, 2.9], [5.53, 3.32, 10.15], [1.98, 5.01, 5.6], [9.25, 9.79, 4.64], [3.18, 3.47, 7.98], [8.57, 7.46, 3.46], [5.12, 1.27, 0.99], [4.64, 9.11, 0.42], [4.71, 3.4, 5.31], [4.11, 10.46, 3.11], [2.8, 3.01, 0.31], [0.38, 3.55, 3.44], [10.19, 6.95, 0.57], [3.58, 0.88, 9.27], [5.92, 6.82, 1.89], [7.04, 9.83, 2.01], [9.06, 1.8, 6.69], [2.64, 8.88, 5.09], [6.3, 6.01, 4.81], [0.8, 10.18, 7.38], [2.05, 5.65, 1.05], [5.57, 3.76, 2.45], [0.49, 6.32, 3.48], [9.36, 1.56, 3.52], [6.57, 0.96, 4.5], [7.49, 8.06, 10.51], [9.48, 7.5, 8.46], [9.43, 4.95, 5.71], [6.82, 8.83, 7.31], [0.22, 4.92, 8.64], [8.55, 3.02, 8.95], [3.53, 6.34, 3.7], [0.46, 7.33, 6.16], [8.48, 4.61, 2.76], [1.33, 9.22, 9.92]], "Zn": [[0.31, 1.39, 6.87], [0.68, 8.29, 7.98], [8.35, 1.04, 5.11], [3.42, 4.39, 4.25], [6.07, 7.53, 6.22], [1.59, 3.8, 1.62], [10.08, 7.95, 4.7], [8.1, 8.91, 8.72], [3.58, 2.26, 6.48], [10.27, 3.37, 9.71], [7.5, 9.22, 3.88], [5.86, 2.58, 3.91], [5.41, 4.88, 6.27], [1.62, 2.06, 3.94], [8.41, 3.7, 7.13], [7.49, 3.21, 10.55], [2.47, 7.02, 5.59], [5.4, 10.1, 7.68], [6.05, 4.94, 9.16], [8.72, 6.5, 9.94], [8.23, 1.18, 8.4], [8.14, 5.72, 4.35], [8.37, 8.16, 1.61], [9.98, 6.09, 7.25], [0.52, 8.67, 0.86], [8.32, 0.18, 0.73], [5.04, 10.45, 4.82], [2.59, 10.07, 6.67], [10.01, 5.62, 1.93], [1.92, 4.84, 7.59], [1.08, 6.08, 10.09], [6.81, 5.04, 1.75], [0.26, 0.03, 9.28], [3.19, 9.71, 9.89]]}}, "density": {"method": "The volume that VASP's r²SCAN+rVV10 gave after the learned potential's quench.", "known_error": "It was 4% from the measured density (root mean square) in 45 oxide glasses and dense films.", "g_per_cm3": 5.33}, "thermal_conductivity": {"method": "Calculated by the harmonic theory of Allen and Feldman, in r²SCAN+rVV10 without spin, by our plane-wave PAW DFT code. That relaxed the cell's atoms again at its volume, to 0.003 eV/Å, and found its force constants by perturbation theory, at 500 eV and Γ. They were interpolated to 4×4×4 wavevectors, with the long-ranged forces of the Born charges. A mode's diffusivity sums its couplings to the others by the heat flux, and we gave that sum's delta function a Gaussian's standard deviation of 0.96 meV, which is four spacings of the lower half of the modes. The modes have Bose–Einstein statistics, and the structure is frozen at every temperature. Anharmonicity, the long free paths of sound waves, any electrons' heat and a film's interfaces are left out.", "known_error": "It usually reads low, and it failed its check on films. For about 55 bulk oxide glasses at room temperature, it gave a median 0.8 of the measured value, and 0.65 to 1.1 for eight in ten. About a quarter of those were measured as diffusivities, which we multiplied by our own heat capacities. For 19 oxide and nitride films the median was 0.8 too, but that range was 0.5 to 1.6, and it predicted the changes between one laboratory's films no better than assuming none. In–Zn and In–Ga–Zn oxides read 0.45 to 0.75, and no oxide of Hf or Zr could be checked. Other temperatures are nearly unchecked, and the cold values can be much lower still, as Si₃N₄'s was at 100 K.", "at_300_k_w_per_m_k": 0.767, "along_x_y_and_z_at_300_k_w_per_m_k": [0.763, 0.769, 0.77], "by_temperature_w_per_m_k": {"100 K": 0.479, "150 K": 0.602, "200 K": 0.68, "250 K": 0.732, "300 K": 0.767, "400 K": 0.81, "500 K": 0.833, "600 K": 0.847}}, "dielectric_response": {"method": "Perturbation theory in r²SCAN+rVV10 by our DFT code, on a shifted 2×2×2 mesh, with the ions' part from the harmonic modes at Γ. One soft mode can dominate that part in a cell.", "known_error": "These weren't themselves checked against measurements. In 356 oxide cells both constants were a median 2% above those of a method in VASP, whose static constant erred by about 25% against measured oxides. That one was 1.6 to 1.8 times too high for five of nine films with much La or Zr, and only 0.4 to 0.6 of the four highest measured constants, those of Nb₂O₅, SrTa₂O₆, LaLuO₃ and a bismuth borate.", "electronic_dielectric_constant": 3.96, "static_dielectric_constant": 12.9, "mean_born_charges_e": {"Ga": 2.81, "O": -2.01, "Zn": 2.08}}, "run_times": ["r²SCAN+rVV10 relaxation, perturbation theory with a field and Allen–Feldman sums in our DFT code (98 atoms): 538 s on 16 vCPUs (AMD EPYC)."]}